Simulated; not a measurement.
{"formula": "LaCoGe3", "space_group": "I4mm", "property": "relaxed structure and ground state", "method": {"name": "revPBE+D3", "program": "dft", "in_general": "The crystal is relaxed with density functional theory in a plane-wave PAW code, using revPBE+D3, with spin. That is revPBE, a GGA functional, with the D3(BJ) correction for dispersion forces. DFT starts from a learned potential's guess (PET-MAD or PET-OMat) where that lies near the starting structure, and from the starting structure too where the guess goes far. A few collinear magnetic orders are tried wherever a moment survives, and the relaxation keeps the starting symmetry unless such an order lowers it. All this is at 0 K, for perfectly ordered crystals, without zero-point energy, spin–orbit coupling or a Hubbard U."}, "structure": {"cell": {"a": 4.29, "c": 9.778}, "sites": [["La", "2a", 0, 0, 0], ["Co", "2a", 0, 0, 0.3386], ["Ge", "2a", 0, 0, 0.5715], ["Ge", "4b", 0, 0.5, 0.2434]], "relaxed_in": "revPBE+D3", "starting_structure": "a measured one from the Crystallography Open Database", "before_relaxation": {"space_group": "I4mm", "cell": {"a": 4.35, "c": 9.868}, "sites": [["La", "2a", 0, 0, 0], ["Co", "2a", 0, 0, 0.3361], ["Ge", "2a", 0, 0, 0.5659], ["Ge", "4b", 0, 0.5, 0.2353]]}}, "values": {"volume_Å3_per_atom": 18.0, "density_g_per_cm3": 7.67, "formation_energy_eV_per_atom": -0.707, "band_gap_eV": 0.0, "magnetic_order": "none"}, "measured": ["Measured at an unlisted temperature: a = 4.350 Å and c = 9.868 Å (Pecharsky et al., Physical Review B 47, 11839, 1993; COD 1527923). The relaxed volume is 3.6% smaller. In the measured cell, the relaxed fractional coordinates put every atom within 0.05 Å of its measured place."], "notes_on_the_results": {"notes": ["Relaxed LaCoGe₃: space group I4mm, 5 atoms in the primitive cell, 18.00 Å³ per atom, 7.67 g/cm³", "Neighbours: La has 12 Ge (4 at 3.11, 4 at 3.20 and 4 at 3.30 Å) and 5 Co (1 at 3.31 and 4 at 3.42 Å). Co has 5 Ge (1 at 2.28 and 4 at 2.34 Å) and 5 La (1 at 3.31 and 4 at 3.42 Å). Ge1 has 1 Co at 2.28 Å, 4 Ge at 2.73 Å and 4 La at 3.11 Å. Ge2 has 2 Co at 2.34 Å (133° apart), 6 Ge (2 at 2.73 and 4 at 3.03 Å) and 4 La (2 at 3.20 and 2 at 3.30 Å).", "Formation energy: −0.707 eV per atom, from double hcp La (space group P6_3/mmc), ferromagnetic hcp Co (space group P6_3/mmc) and Ge (space group Fd-3m).", "Magnetism: no moments. No lower state came from starting with parallel or opposed spins.", "Band gap (revPBE+D3): none, so it is a metal. The density of states at the Fermi level, averaged over about 0.1 eV, is 0.38 per eV per atom."]}, "run_times": {"this_calculation": ["revPBE+D3 single point, 12 runs: from 6 s (5 atoms, 432 k-points, light settings) to 64 s (10 atoms, 256 k-points, spin-polarised, light settings) on 4 vCPUs, summing to 4.0 min.", "revPBE+D3 relaxation (5 atoms, 400 k-points, 6 steps): 16 s on 4 vCPUs (AMD EPYC).", "revPBE+D3 single point with band energies (5 atoms, 512 k-points, bands at 210 k-points): 22 s on 4 vCPUs (AMD EPYC).", "s-dftd3, D3 dispersion energies at several volumes (5 atoms): 1 s on 4 vCPUs (Intel Xeon).", "Together these used 19 vCPU-minutes."]}}